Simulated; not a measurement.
{"series": "the Si 2p line of a film, from that of the Si₀.₅Ge₀.₅ beside it, by the film", "what_changes": "the film or its model, and with it the interfaces' bonds and dipoles", "about": "These values are gathered from the members' own records, and the series may have further members that aren't given here. A pair of members is compared in the methods that have both. The methods disagree on it if two put it in opposite orders, each by more than any stated margin, and it's otherwise too close to tell if one is within that margin. Signs are counted likewise. A percentage is null where the mean size is within the margin. Agreement between methods doesn't show that they're right.", "quantities": [{"quantity": "the shift between their mean lines, in eV", "methods_and_checks": ["XPS binding energies by ΔSCF in VASP 6.6.1, with plane waves to 420 eV and PAW potentials, in the screened hybrid HSE06, the meta-GGA r²SCAN and the GGA PBEsol, each self-consistent. A binding energy is the total energy with one core electron taken from one atom, less the ground state's, with the atoms held. The valence electrons relax about the hole. The hole is spherical and has no spin, and the other core electrons are frozen, so there are no multiplets, spin–orbit splittings, satellites or widths. The structures were relaxed beforehand in our DFT code's HSE06. The runs have the one k-point (¼, ¼, ¼). The electron leaves the cell, and the hole's periodic images are removed by this study's own solution of Komsa and Pasquarello's model, with the layers' calculated optical permittivities. That leaves a lone hole at its nearest interface, with the thick layer on each side going on for ever, and with any layer of under 8.5 Å between them as it is. No layer has free carriers. Each binding energy is calculated as a difference from the same line in a gas, and put on an absolute scale by the measured Si 2p at 107.3 eV in SiH₄ (as given in Ozaki, arXiv:1607.05544, 2016). A shift uses no measured value. The valence edge of Si₀.₅Ge₀.₅ is its bulk's, at the layer's middle in the clean stack, in each functional's own bands, and a crystal's includes spin–orbit coupling. Its distance from this cell's last filled level is our DFT code's, with r²SCAN's for PBEsol. A measurement from the Fermi level is higher by that level's height over the edge. Against measurements, this study's HSE06 values (r²SCAN's at metals) were off on average by 0.32 eV (28.4%) in 55 shifts of atoms at interfaces or defects (with the right sign in 50 of the 51 of 0.3 eV or more), 0.33 eV (12.1%) in 16 shifts between layers (with the right sign in 16 of the 16 of 0.3 eV or more) and 0.42 eV (42% of a typical shift of 1 eV) in 38 lines counted from another element's or from a metal's Fermi level. Our marks are 25% with nine right signs in ten for each of the first two groups, and 0.5 eV for the third. By those, the first misses. Without GeO₂'s values, whose miss led us to change Ge's PAW file, the first group was 0.29 eV (26.6%) off, and the first misses. 49 more measured values have no calculated one. A measured peak's assignment to a bonding is itself often inferred, and some were measured on another shell, as Ga's and Ge's 3d. Of the shifts in the first two groups, Si's 36 were 0.20 eV (10.8%) off. As a test of the frozen core, HSE06's shifts between gas molecules were set against all-electron ΔSCF in PySCF: Si 2p was, on average over 5 shifts, 0.26 eV (12%) too large. Each value is a layer's mean, in one small model, and atoms of one bonding differ by a few tenths of an eV in a glass. The core is frozen but for the hole."], "members": [{"member": "Si, in a stack of Si₀.₅Ge₀.₅ on Si(001)", "note": "In our DFT code's HSE06 its barrier for holes from Si₀.₅Ge₀.₅ into Si, as a mean over its interfaces, is 0.15 eV (42%) over one laboratory's measurement.", "HSE06": 0.0, "r²SCAN": 0.0, "PBEsol": 0.0}, {"member": "amorphous SiO₂ between interfaces 1 and 2, in a stack of HfO₂/SiO₂ on Si₀.₅Ge₀.₅(001)", "note": "In our DFT code's HSE06 its barrier for holes from amorphous HfO₂ into amorphous SiO₂, as a mean over its interfaces, is 0.54 eV (53%) under the median of 2 laboratories' measurements."}, {"member": "amorphous SiO₂ between interfaces 3 and 4, in a stack of HfO₂/SiO₂ on Si₀.₅Ge₀.₅(001)", "note": "In our DFT code's HSE06 its barrier for holes from amorphous HfO₂ into amorphous SiO₂, as a mean over its interfaces, is 0.54 eV (53%) under the median of 2 laboratories' measurements."}, {"member": "amorphous SiO₂, in a stack of SiO₂ on relaxed Si₀.₅Ge₀.₅(001)", "note": "In our DFT code's HSE06 its barrier for electrons from Si₀.₅Ge₀.₅ into amorphous SiO₂, as a mean over its interfaces, is 0.82 eV (27%) under one laboratory's measurement."}, {"member": "amorphous SiO₂, in a stack of SiO₂ on strained Si₀.₅Ge₀.₅(001)", "note": "The disorder of so small a cell leaves a built-in field of about 0.5 V/nm in the film, in HSE06, which shifts its levels with depth. In our DFT code's HSE06 its barrier for electrons from Si₀.₅Ge₀.₅ into amorphous SiO₂, as a mean over its interfaces, is 0.70 eV (23%) under one laboratory's measurement."}]}]}